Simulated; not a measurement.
{"formula": "Co2Rh5Pt2", "space_group": "C2/m", "property": "plasma frequency and Fermi velocity", "method": {"name": "r²SCAN", "program": "The DFT code and BoltzTraP2 26.3.1", "known_error": "In our tests on 28 metals, its plasma frequencies missed the measured ones by 13% in the median and were mostly too high, most of all in the magnets Fe and FeSn, at 1.7 and 2.6 times the measured."}, "notes": ["BoltzTraP2 interpolated the bands from 10432 irreducible k-points. The sums over the Fermi surface are at 300 K, without spin–orbit coupling. The plasma frequency is Drude's, unscreened. All electrons are taken to have one mean free path λ, which isn't calculated. Correlations that make electrons heavier are left out.", "These are the figures of the magnetic order that is given, and can change much with that order.", "The remaining notes are on the crystal's structure and ground state.", "r²SCAN puts the magnetic metals Cr, Fe and Co too low in energy beside many of their compounds, so one that has been made can seem unstable, most of all where that element is among its competing phases.", "r²SCAN can give a metal moments that are too large, or that the real one lacks, and can choose the wrong order."], "caution": "Some of these results are doubtful; see the notes after them.", "structure": {"cell": {"a": 11.292, "b": 3.808, "c": 6.035, "beta": 108.29}, "sites": [["Co", "4i", 0.4436, 0, 0.6672], ["Rh", "2a", 0, 0, 0], ["Rh", "4i", 0.2187, 0, 0.3322], ["Rh", "4i", 0.3365, 0, 0.995], ["Pt", "4i", 0.109, 0, 0.6659]], "relaxed_in": "r²SCAN", "starting_structure": "a calculated one from the Alexandria database"}, "values": {"plasma_frequency_eV": 4.61, "rms_fermi_velocity_1e5_m_per_s": 3.36, "resistivity_times_mean_free_path_1e-16_ohm_m2": 8.91, "lowest_plasma_frequency_eV": 4.15, "highest_plasma_frequency_eV": 5.01, "resistivity_times_mean_free_path_along_best_axis_1e-16_ohm_m2": 7.94, "resistivity_times_mean_free_path_along_worst_axis_1e-16_ohm_m2": 10.6, "spin_polarisation_of_current_percent": -22}, "ground_state": {"method": "r²SCAN", "program": "dft", "energy_above_hull_meV_per_atom": 37, "magnetic_order": "ferromagnetic"}, "notes_on_the_results": {"notes": ["The plasma frequency is 5.01 eV at 3° from [10−1], 4.63 along b and 4.15 at 21° from the normal to the ab plane, with a root mean square of 4.61.", "The resistivity times λ is 7.94 × 10⁻¹⁶ Ω m² at 2° from [10−1], 8.59 along b and 10.6 at 22° from the normal to the ab plane, with a harmonic mean of 8.91.", "The mean plasma frequency is 2.89 eV for the majority spin and 3.59 eV for the minority spin, which add in squares. In these sums the two spins have 0.45 and 0.53 states per eV and atom, with root-mean-square velocities of 3.10 and 3.57 × 10⁵ m/s. With one relaxation time, the current's spin polarisation is 22%, in favour of the minority spin.", "These figures aren't quite converged: between the two densest k-meshes that were used, the lowest, the middle and the highest plasma frequency differ by 0.13, 0.14 and 0.16 eV, and their root mean square by 3%."]}, "run_times": {"this_property": ["r²SCAN single point with band energies, 44 runs (9 atoms, 784 k-points, spin-polarised): from 28 s to 60 s (both of those: bands at 418 k-points) on 16 vCPUs, summing to 31 min.", "BoltzTraP2, band interpolation and Boltzmann transport, 3 runs (9 atoms, 20 bands): from 6 s (180 irreducible k-points) to 17 s (1,313 irreducible k-points) on 4 vCPUs (AMD EPYC), summing to 31 s.", "BoltzTraP2, band interpolation and Boltzmann transport, 2 runs (9 atoms, 20 bands): 82 s (3,350 irreducible k-points) and 4.7 min (10,432 irreducible k-points) on 32 vCPUs.", "Together these used 11 vCPU-hours."]}}